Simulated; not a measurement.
{"formula": "BiSnIrO6", "space_group": "P-31c", "property": "Mössbauer parameters", "of": {"nucleus": "119Sn"}, "method": {"name": "r²SCAN", "program": "dft", "known_error": "In our tests its isomer shifts missed 27 measured ones by 0.12 mm/s on average, and its splittings were typically a quarter off, and too large for tin(II)."}, "notes": ["The parameters are for atoms at rest. Velocities are for the γ ray of 23.87 keV. The splitting has the sign of eQVzz, for the excited level's tabulated quadrupole moment Q of −132 mb (Stone, IAEA, INDC(NDS)-0833, 2021).", "The hyperfine field rests on the calculated magnetic order, leaves out its orbital and dipolar parts, and isn't given as a value. At Sb in Pd₂MnSb it was 15% too large (Phys. Rev. C 13, OSTI 7362589).", "The isomer shift is against CaSnO₃ or SnO₂, from the density at the nucleus by a straight line that is fitted to the measured shifts of 27 sites. How well it ranks similar crystals hasn't been tested.", "Spin–orbit coupling is left out, which can move the gradients at and beside Bi, Sn and Ir. In our tests it moved some heavy elements' by next to nothing, and Bi's in Bi₂Se₃ by over half.", "The gradients are those of the magnetic state, whose order, uneven filling of the orbitals or slight distortion can give a site a gradient or an asymmetry that the structure's symmetry forbids.", "The remaining notes are on the crystal's structure and ground state.", "Without a U, r²SCAN can turn an insulating oxide or halide with moments into a metal.", "The magnetic orders were compared without spin–orbit coupling, which is strong on Ir, and can change which is lowest.", "r²SCAN can give a metal moments that are too large, or that the real one lacks, and can choose the wrong order."], "structure": {"cell": {"a": 5.34, "c": 9.727}, "sites": [["Bi", "2b", 0, 0, 0], ["Sn", "2c", "1/3", "2/3", 0.25], ["Ir", "2d", "2/3", "1/3", 0.25], ["O", "12i", 0.0148, 0.3715, 0.6389]], "relaxed_in": "r²SCAN", "starting_structure": "a calculated one from the Alexandria database"}, "values": {"sites": {"Sn": {"isomer_shift_mm_per_s": 0.4, "quadrupole_splitting_mm_per_s": -0.5, "Vzz_1e21_V_per_m2": 6.06, "asymmetry": 0.0, "Vzz_axis": "along c", "contact_hyperfine_field_T": null}}}, "ground_state": {"method": "r²SCAN", "program": "dft", "energy_above_hull_meV_per_atom": 72, "magnetic_order": "ferromagnetic"}, "notes_on_the_results": {"notes": ["At Sn the calculation gives a contact hyperfine field of +1.0 T, counted as positive along the crystal's net spin moment.", "By Löwdin's projections, Sn's valence shell holds 0.89 s and 1.47 p electrons, of which the p orbital along the axis of Vzz holds 0.47 electrons, and the two across it 0.50 each on average. These counts move charge from anions to cations, so they compare only between sites with like neighbours, and to about 0.03 electron. In our tests an imbalance of under 0.2 electron followed the gradient poorly. In a few test crystals an s electron was worth about +3.6 mm/s of shift, and a p electron −0.4."]}, "run_times": {"this_property": ["r²SCAN single point with electric field gradients, 2 runs (18 atoms, spin-polarised): 51 s (360 k-points) and 81 s (768 k-points) on 16 vCPUs (AMD EPYC).", "r²SCAN single point (18 atoms, 360 k-points, spin-polarised): 52 s on 16 vCPUs (AMD EPYC).", "Together these used 49 vCPU-minutes."]}}